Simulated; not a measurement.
{"formula": "RhTe6I3", "space_group": "R-3c", "property": "point defect", "of": {"defect": "F on I's site"}, "method": {"name": "HSE06 supercell at one k-point, with the atoms held where r²SCAN+rVV10 left them after a search in PBEsol, and corrected for its size", "program": "VASP 6.6.1, with our DFT code for the band gap and the permittivities, and pydefect 0.10.1 for the correction"}, "notes": ["Charges from +2 to −2 were calculated, in a supercell of 60 atoms whose images lie 10.0 Å apart. There, at one mean-value k-point, away from Γ, VASP relaxed 19 defect structures with PBEsol, and then, with r²SCAN+rVV10, the best at each charge that the defect held. A relaxation stops, often at its first step in the second functional, once it is predicted to gain under 4 meV more in the first or 8 meV in the second, and that gain is counted. One that runs out of steps may have up to 50 meV left. The size correction (after Kumagai and Oba) uses a static permittivity of 14 to 43 by axis.", "An electron that might trap itself beside it wasn't sought. Only the nearest neighbours are listed, so longer bonds may be left out.", "The remaining notes are on the crystal's structure and ground state.", "Without spin–orbit coupling, a narrow gap in r²SCAN+rVV10 of a compound of Sb, Te, Hg or Tl can be too wide as well as too narrow.", "With spin–orbit coupling a gap in r²SCAN+rVV10 is usually too narrow, so it needn't be nearer the real one than the gap without."], "caution": "The crystal's structure or ground state is in some doubt; see the notes after the results.", "structure": {"cell": {"a": 15.436, "c": 9.989}, "sites": [["Rh", "6a", 0, 0, 0.25], ["Te", "36f", 0.0679, 0.1635, 0.095], ["I", "18e", 0.7319, 0, 0.25]], "relaxed_in": "r²SCAN+rVV10", "starting_structure": "a calculated one from the Materials Project"}, "values": {"host_band_gap_eV": 1.43, "stable_charges": [0], "transition_levels": []}, "ground_state": {"method": "r²SCAN+rVV10", "program": "our DFT code", "energy_above_hull_meV_per_atom": 0, "magnetic_order": "none"}, "notes_on_the_results": {"notes": ["VASP then ran HSE06 on four of the defect's structures and on the perfect cell, with the atoms held. Those are the states that were stable in r²SCAN or might become so, and the hybrid hasn't tested any other charge. The valence-band top is the perfect cell's highest level, moved by r²SCAN's step from its k-point to the true top, and the gap of 1.4 eV is HSE06's by our DFT code. These values leave out spin–orbit coupling, which narrows the ground state's gap by 0.11 eV.", "The defect is neutral at every Fermi level, with no level found in the gap. No positive state was found to be stable in the gap (though the crossing (+2/0) lies only 0.08 eV inside the valence band). No negative state was found to be stable in the gap (though the crossing (0/−2) lies only 0.08 eV inside the conduction band).", "Counting from the valence-band top, the study from r²SCAN+rVV10's energies, in the same gap, has (0/−2) at 1.41 eV.", "At a charge of 0, it has 2 Te at 2.34 Å, where I had 2 Te at 3.09 Å and 2 I at 3.76 Å (of which 2 I are now 4.04 to 4.09 Å away), and lies 0.9 Å off the site.", "The remaining notes are on the crystal's structure and ground state.", "The ground state's band edges weren't searched for again with spin–orbit coupling, so its gap with that may be too wide."], "on_the_method": {"known_error": "This sort of defect wasn't checked systematically, but donors' levels deeper than 0.1 eV were 0.3 eV from measured ones on average, and anion vacancies' 0.5 eV."}}, "run_times": {"this_property": ["Our DFT code, r²SCAN single point, 2 runs (20 atoms): 26 s (3×3×3 k-mesh) and 47 s (4×4×4 k-mesh) on 4 vCPUs (AMD EPYC).", "Our DFT code, r²SCAN single point with band energies, 2 runs (20 atoms, 3×3×3 k-mesh): 15 s (bands at 25 k-points) and 18 s (bands at 37 k-points) on 16 vCPUs (AMD EPYC).", "Our DFT code, r²SCAN single point with band energies (20 atoms, 3×3×3 k-mesh, bands at 4 k-points): 22 s on 4 vCPUs (Intel Xeon).", "Our DFT code, HSE06 single point with band energies (20 atoms, 3×3×3 k-mesh, bands at 5 k-points): 4.5 min on 32 vCPUs (Intel Xeon).", "Our DFT code, r²SCAN DFPT Γ-point phonons, permittivity and Born charges with their ground state (20 atoms, 32 k-points, 250-point k-mesh for the density and further k-points of its own for the field's response): 5.4 min on 16 vCPUs (AMD EPYC).", "pydefect, finite-size charge corrections, 22 runs: 2 to 4 s each on 4 vCPUs, summing to 55 s.", "Its runs, timed or not, include those on the perfect crystal, and the semilocal search for the defect's structures."]}}